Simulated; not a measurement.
{"formula": "CaNbO2N", "space_group": "P2_1/c", "property": "refractive index and optical absorption", "method": {"name": "r²SCAN by independent particles, moved to HSE06's gap, without excitons, local fields, phonons or spin–orbit coupling", "program": "dft", "known_error": "In our tests on 54 crystals with direct gaps over 1.2 eV, it missed the refractive index measured below the gap by 3% on average, while Abbe numbers were about a quarter too high, and absorption near the edge was often only half the measured."}, "notes": ["The onsets share the error of HSE06's gap. In our tests on 150 semiconductors to which it gave 1 to 4 eV, HSE06 missed the measured gap by 0.3 eV on average, and was up to about 1 eV too narrow in ionic ones."], "caution": "Some of these results are doubtful; see the notes after them.", "structure": {"cell": {"a": 5.52, "b": 5.644, "c": 9.576, "beta": 124.98}, "sites": [["Ca", "4e", 0.234, 0.0441, 0.7469], ["Nb", "2a", 0, 0, 0], ["Nb", "2d", 0.5, 0, 0.5], ["O", "4e", 0.2363, 0.712, 0.448], ["O", "4e", 0.3422, 0.0245, 0.2505], ["N", "4e", 0.1682, 0.2139, 0.4555]], "relaxed_in": "r²SCAN", "starting_structure": "a calculated one from the Materials Project"}, "values": {"refractive_index_at_long_wavelengths": 2.72, "electronic_permittivity": 7.4, "refractive_index_at_589_nm": 3.12, "refractive_index_at_589_nm_by_polarisation": {"perpendicular to the ab plane": 2.55, "along a": 3.33, "along b": 3.4}, "birefringence_at_long_wavelengths": 0.502, "birefringence_at_589_nm": 0.848, "abbe_number": null, "onset_of_direct_absorption_at_1_per_μm_eV": 1.9, "onset_above_band_gap_eV": 0.12, "onset_of_direct_absorption_at_10_per_μm_eV": 2.47, "direct_absorption_at_589_nm_per_μm": 3.6, "efficiency_of_an_ideal_solar_cell_0.5_μm_thick_by_direct_absorption_percent": 23.2}, "ground_state": {"method": "r²SCAN", "program": "dft", "energy_above_hull_meV_per_atom": 62, "magnetic_order": "none"}, "notes_on_the_results": {"notes": ["Every transition is moved up by 0.78 eV, which makes the least direct gap 1.78 eV, as in HSE06. That is also its band gap.", "The transition across r²SCAN's least direct gap, at Γ, is forbidden or nearly so: its Kane energy 2|p|²/m is under 0.01 eV. The first transition at that point whose mean Kane energy is 1 eV or more lies 0.58 eV higher.", "Some polarisation reaches 1 per μm at 1.88 eV, and at 2.07 eV all of them do, a spread of 0.19 eV. The first polarisation lies along b and the last along a, 90° apart.", "Up to 9 eV, the mean ε₂, smoothed by 0.1 eV, has peaks of 6.9 at 2.9 eV and 9.2 at 4.9 eV.", "Light of 589 nm lies above the direct gap, so the index there is the real part of a complex one, which we haven't tested and which can change fast with the wavelength. The mean index rises by 0.3386 from 656 to 486 nm, for an Abbe number of 6.3, which doesn't count, since the crystal absorbs at or near those wavelengths.", "Sunlight (AM1.5G) offers 20.1 mA/cm² above the band gap of 1.78 eV, of which a film 500 nm thick on a mirror, with no reflection at its front, absorbs 17.0. With only the radiative loss of a perfect absorber with that gap, a film's efficiency would be 23.2%.", "The remaining notes are on the crystal's structure and ground state.", "At its size, the gap in r²SCAN is typically 20 to 40% too narrow, by our tests, and can be under half the real one."]}, "run_times": {"this_property": ["HSE06 single point with band energies (20 atoms, 75 k-points, bands at 4 k-points): 47 s on 16 vCPUs (AMD EPYC).", "r²SCAN single point with independent-particle optics (20 atoms, 72 k-points, 36-point k-mesh for the optics, 176 bands, k·p interpolation between the k-points): 84 s on 4 vCPUs (AMD EPYC).", "r²SCAN single point with independent-particle optics (20 atoms, 72 k-points, 1 k-point for the optics, 66 empty bands): 25 s on 4 vCPUs (AMD EPYC).", "Together these used 20 vCPU-minutes."]}}